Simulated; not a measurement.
{"formula": "ZnFe2O4", "space_group": "Fd-3m", "property": "the elastic constants, and the bulk, shear and Young's moduli", "method": {"name": "small strains, starting from the crystal as relaxed in LAK", "program": "VASP 6.6.1", "run_in": "LAK", "as_run": ["VASP strained the relaxed crystal, in LAK."], "in_general": "The cell is strained slightly along each independent direction, its atoms are relaxed, and the elastic constants are read from the stresses, in the ground state's own method and magnetic order. The moduli are Hill's means for a dense polycrystal at 0 K. They say how a perfect crystal gives at first, and nothing of when it yields or breaks. Our DFT code, VASP or ABINIT gives the forces and stresses, and our own scripts fit the constants to them. Outside our DFT code they also relax the atoms, and they correct VASP's stress for its cutoff."}, "notes": ["VASP strained the relaxed crystal, in LAK."], "caution": "Some of these results are doubtful; see the notes after them.", "values": {"bulk_modulus_in_GPa": null, "shear_modulus_in_GPa": null, "Young's_modulus_in_GPa": null}, "structure": {"origin_choice": 2, "cell": {"a": 8.512}, "sites": [["Zn", "8a", 0.125, 0.125, 0.125], ["Fe", "16d", 0.5, 0.5, 0.5], ["O", "32e", 0.2605, 0.2605, 0.2605]], "relaxed_in": "LAK", "starting_structure": "a measured one from the Crystallography Open Database"}, "notes_on_the_results": {"notes": ["Stiffness: no reliable result. A strained cell lies 0.4 meV per atom lower than it would if its stress were linear in the strain, so the stresses give no reliable elastic constants. That can happen where a strain lets an open shell's orbitals or spins settle into another state, or where the crystal is near an instability.", "A linear fit to the stresses all the same gives, in GPa, C₁₁ = 240, C₁₂ = 131, C₄₄ = 93.3 (atoms relaxed under strains of about 1%, averaged over magnetic domains). Hill's mean of those gives a bulk modulus of 167 GPa and a shear modulus of 75.3 GPa. These numbers may be far off, and don't count as results."]}, "run_times": {"this_calculation": ["The learned potential PET-OMat, finite-difference Hessian to precondition DFT's relaxation, 5 runs (28 atoms): 12 to 15 s each on 4 vCPUs (AMD EPYC), summing to 69 s.", "VASP, LAK relaxation in a fixed cell for the elastic constants, 2 runs (28 atoms, 64 k-points, spin-polarised): 53 min (6 steps) and 71 min (12 steps) on 32 vCPUs (AMD EPYC).", "VASP, LAK relaxation in a fixed cell for the elastic constants, 3 runs (28 atoms, 64 k-points, spin-polarised): from 29 min (2 steps) to 73 min (4 steps) on 16 vCPUs (AMD EPYC), summing to 2.9 h.", "Together these used 113 vCPU-hours."]}}